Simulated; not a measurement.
{"formula": "La3IrSi3", "space_group": "C2/m", "property": "relaxed structure and formation energy", "method": {"name": "r²SCAN", "program": "dft", "known_error": "On alloys and other crystals with few anions or none in our tests, it missed measured formation enthalpies by 0.05 eV per atom and volumes by 1.5% on average. Its competing phases and elements may have used any of our builds. Put on one zero, their energies agreed within 0.13 meV per atom in nine of ten, but about one magnetic run in fifty ended in another state."}, "notes": ["A learned potential took the relaxation's first steps, and DFT finished it. No distortion of lower symmetry was looked for, except any that an order of spins or orbitals brings, so the crystal may be unstable against one.", "The values with spin–orbit coupling rest on a further run, with no atom moved and the spins started along c. All the others leave it out.", "The hull is built from a list of measured and predicted phases of these elements, in the same method. Most of those were relaxed by a learned potential and then loosely by DFT, which in a few left the potential's cell as it was.", "In our tests the cohesive energies of 22 transition metals missed by 0.4 eV per atom on average, and a compound carries its elements' errors in proportion.", "The states at the Fermi level are averaged over about 0.1 eV.", "A label such as La1 counts that element's sites, in the structure's order.", "The formation energy is relative to double hcp La, fcc Ir and diamond Si.", "Our list of phases has no other structure of this formula, so none was compared."], "caution": "Some of these results are doubtful; see the notes after them.", "structure": {"cell": {"a": 11.477, "b": 4.34, "c": 14.176, "beta": 109.09}, "sites": [["La", "4i", 0.024, 0, 0.3886], ["La", "4i", 0.1106, 0, 0.9211], ["La", "4i", 0.2446, 0, 0.2288], ["Ir", "4i", 0.2617, 0, 0.6174], ["Si", "4i", 0.3143, 0, 0.4604], ["Si", "4i", 0.4082, 0, 0.9261], ["Si", "4i", 0.4523, 0, 0.766]], "relaxed_in": "r²SCAN", "before_relaxation": {"source": "a calculated one from the Alexandria database", "space_group": "C2/m", "cell": {"a": 11.406, "b": 4.337, "c": 14.066, "beta": 108.35}, "sites": [["La", "4i", 0.0251, 0, 0.3875], ["La", "4i", 0.1088, 0, 0.9188], ["La", "4i", 0.2457, 0, 0.2272], ["Ir", "4i", 0.2604, 0, 0.6188], ["Si", "4i", 0.3184, 0, 0.4607], ["Si", "4i", 0.4064, 0, 0.928], ["Si", "4i", 0.4529, 0, 0.7676]]}}, "values": {"formation_energy_eV_per_atom": -0.884, "energy_above_hull_meV_per_atom": 49, "cohesive_energy_eV_per_atom": 5.59, "band_gap_eV": 0.0, "states_at_fermi_level_per_eV_per_atom": 0.6, "unenhanced_sommerfeld_coefficient_mJ_per_K2_per_mol_of_atoms": 1.41, "density_g_per_cm3": 6.9, "volume_Å3_per_atom": 23.83, "magnetic_order": "antiferromagnetic", "kind_of_order_is_decided_in_this_method": true, "net_moment_μB_per_formula_unit": 0.0, "formation_energy_with_spin_orbit_eV_per_atom": -0.885, "band_gap_with_spin_orbit_eV": 0.0, "states_at_fermi_level_with_spin_orbit_per_eV_per_atom": 0.58, "dimensions_of_bonding": 3, "is_polar": false, "nearest_neighbours_Å": {"Si–Si": 2.44, "Ir–Si": 2.46, "La–Ir": 3.09, "La–Si": 3.11}, "neighbours": {"La1": "7 Si (5 at 3.15 to 3.18 and 2 at 3.62 Å), 4 Ir (1 at 3.25, 2 at 3.30 and 1 at 3.49 Å) and 4 La (1 at 3.38, 1 at 3.91 and 2 at 3.92 Å)", "La2": "7 Si (2 at 3.12, 4 at 3.20 and 1 at 3.39 Å) and 6 La at 3.78 to 3.93 Å", "La3": "2 Ir at 3.09 Å, 6 Si at 3.11 to 3.45 Å and 6 La at 3.78 to 3.93 Å", "Ir": "4 Si (2 at 2.46 and 2 at 2.49 Å) and 6 La at 3.09 to 3.49 Å", "Si1": "3 Ir (2 at 2.46 and 1 at 2.49 Å), 2 Si at 3.04 Å and 6 La (4 at 3.11 to 3.18 and 2 at 3.62 Å)", "Si2": "2 Si at 2.44 and 2.48 Å (114° apart) and 7 La at 3.12 to 3.39 Å", "Si3": "1 Si at 2.48 Å, 1 Ir at 2.49 Å (Si–Si–Ir 113°) and 7 La at 3.15 to 3.45 Å"}, "shortest_distances_of_other_pairs_Å": {"Ir–Ir": 3.91}, "lowest_mixture_of_other_formulas": [{"formula": "LaSi", "space_group": "Cmcm", "share_of_atoms": 0.571, "formation_energy_eV_per_atom": -0.809, "structure_is_from": "the Materials Project"}, {"formula": "LaIrSi", "space_group": "P2_13", "share_of_atoms": 0.429, "formation_energy_eV_per_atom": -1.099, "structure_is_from": "the Materials Project"}], "energy_above_that_mixture_meV_per_atom": 49}, "notes_on_the_results": {"notes": ["The relaxed crystal is itself among the listed phases, one from Alexandria.", "Only some starts reach its moments, and DFT often gives such a metal moments that the real one lacks, so this one's may not be real.", "Relaxing the crystal in its magnetic order failed or led to another order, so its structure is not its own minimum."]}, "run_times": {"relaxation_and_ground_state": ["The learned potential PET-MAD, first guess at the structure, which DFT may not use (14 atoms): 13 s on 4 vCPUs (AMD EPYC).", "r²SCAN single point, 2 runs (14 atoms): 20 s (108 k-points, light settings) and 49 s (36 k-points, spin-polarised) on 4 vCPUs (AMD EPYC).", "r²SCAN single point, 19 runs: from 14 s (14 atoms, 288 k-points) to 72 s (28 atoms, 60 k-points, spin-polarised, light settings) on 16 vCPUs, summing to 11 min.", "r²SCAN relaxation, 3 runs: from 21 s (14 atoms, 144 k-points, 7 steps) to 3.9 min (28 atoms, 72 k-points, spin-polarised, 6 steps) on 16 vCPUs (AMD EPYC), summing to 5.9 min.", "r²SCAN relaxation (28 atoms, 72 k-points, spin-polarised, 5 steps): 27 min on 32 vCPUs (AMD EPYC).", "r²SCAN relaxation (14 atoms, 144 k-points, 6 steps): 6.3 min on 16 vCPUs (AMD EPYC).", "r²SCAN single point (14 atoms, 288 k-points): 1.7 min on 16 vCPUs (AMD EPYC).", "r²SCAN single point (28 atoms, 144 k-points, spin-polarised): 15 min on 32 vCPUs (AMD EPYC).", "r²SCAN single point with band energies (28 atoms, 144 k-points, bands at 208 k-points, spin-polarised): 5.8 min on 16 vCPUs (AMD EPYC).", "r²SCAN single point with density of states (28 atoms, 30 k-points, 240-point k-mesh for the density of states, spin-polarised): 1.8 min on 16 vCPUs (AMD EPYC).", "r²SCAN+SOC single point with density of states (28 atoms, 30 k-points, 240-point k-mesh for the density of states): 6.7 min on 16 vCPUs (AMD EPYC).", "Together these used 33 vCPU-hours."]}}